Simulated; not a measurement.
{"formula": "La9In2Sn", "space_group": "P4/mmm", "property": "plasma frequency and Fermi velocity", "method": {"name": "r²SCAN", "program": "The DFT code and BoltzTraP2 26.3.1", "known_error": "In our tests on 28 metals, its plasma frequencies missed the measured ones by 13% in the median and were mostly too high, most of all in the magnets Fe and FeSn, at 1.7 and 2.6 times the measured."}, "notes": ["BoltzTraP2 interpolated the bands from 355 irreducible k-points. The sums over the Fermi surface are at 300 K, without spin–orbit coupling. The plasma frequency is Drude's, unscreened. All electrons are taken to have one mean free path λ, which isn't calculated. Correlations that make electrons heavier are left out.", "These are the figures of the magnetic order that is given, and can change much with that order."], "caution": "The crystal's structure or ground state is in some doubt; see the notes after the results.", "values": {"plasma_frequency_eV": 3.12, "rms_fermi_velocity_1e5_m_per_s": 3.32, "resistivity_times_mean_free_path_1e-16_ohm_m2": 18.1, "lowest_plasma_frequency_eV": 2.97, "highest_plasma_frequency_eV": 3.2, "resistivity_times_mean_free_path_along_best_axis_1e-16_ohm_m2": 17.1, "resistivity_times_mean_free_path_along_worst_axis_1e-16_ohm_m2": 20.5, "spin_polarisation_of_current_percent": -3}, "structure": {"cell": {"a": 5.071, "c": 15.211}, "sites": [["La", "1a", 0, 0, 0], ["La", "2e", 0, 0.5, 0.5], ["La", "2g", 0, 0, 0.3339], ["La", "4i", 0, 0.5, 0.1647], ["In", "2h", 0.5, 0.5, 0.3329], ["Sn", "1c", 0.5, 0.5, 0]], "relaxed_in": "r²SCAN", "starting_structure": "a calculated one from the Alexandria database"}, "ground_state": {"method": "r²SCAN", "program": "dft", "energy_above_hull_meV_per_atom": 2, "magnetic_order": "ferromagnetic", "kind_of_order_is_decided_in_this_method": false}, "notes_on_the_results": {"notes": ["The plasma frequency is 3.20 eV in the ab plane and 2.97 along c, with a root mean square of 3.12.", "The resistivity times λ is 17.1 × 10⁻¹⁶ Ω m² in the ab plane and 20.5 along c, with a harmonic mean of 18.1.", "The mean plasma frequency is 2.18 eV for the majority spin and 2.24 eV for the minority spin, which add in squares. In these sums the two spins have 0.57 and 0.53 states per eV and atom, with root-mean-square velocities of 3.22 and 3.42 × 10⁵ m/s. With one relaxation time, the current's spin polarisation is 3%, in favour of the minority spin.", "The remaining notes are on the crystal's structure and ground state.", "The magnetic order is undecided, since the lowest states are too close to rank with confidence. DFT often gives a metal weak moments that the real one lacks, so this one's may not be real."]}, "run_times": {"this_property": ["r²SCAN single point with band energies, 7 runs (12 atoms, 256 k-points, spin-polarised): from 46 s (bands at 60 k-points) to 95 s (bands at 320 k-points) on 16 vCPUs (AMD EPYC), summing to 7.8 min.", "BoltzTraP2, band interpolation and Boltzmann transport, 4 runs (12 atoms): from 4 s (24 bands, 30 irreducible k-points) to 6 s (27 bands, 355 irreducible k-points) on 4 vCPUs (AMD EPYC), summing to 18 s.", "Together these used 2.1 vCPU-hours."]}}